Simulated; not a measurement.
{"formula": "LuGaO3", "space_group": "P6_3/mmc", "property": "large polarons", "method": {"name": "r²SCAN, by Fröhlich's model and Feynman's solution of it, from the band masses, the Born charges and the vibrations at Γ", "program": "dft", "known_error": "In our tests on six simple semiconductors and halides, the electrons' coupling lay within 20% of the value that follows from measurements in five (listed by Devreese, arXiv:cond-mat/0004497) and was half of it in CuCl (whose measured phonon we took from memory), and holes, edges of d or f bands and compounds of Pb, Bi or Po weren't tested."}, "notes": ["r²SCAN puts lutetium's filled 4f level too high, which may make the holes too heavy. In our tests on 66 wide-gap oxides of Lu, their conductivity mass in r²SCAN was typically 1.5 times that on HSE06's bands, and in 20 it was over twice that.", "Masses are in electron masses, at the polar phonons' energy from each band edge, and α is the Fröhlich coupling. The model leaves out short-range forces, which can trap a carrier whatever its α.", "The remaining notes are on the crystal's structure and ground state.", "Another structure of this formula, one from the Materials Project in space group P6_3cm, lies 23 meV per atom below the crystal.", "The gap in r²SCAN is typically 20 to 30% too narrow, by our tests."], "structure": {"cell": {"a": 3.432, "c": 11.675}, "sites": [["Lu", "2a", 0, 0, 0], ["Ga", "2c", "1/3", "2/3", 0.25], ["O", "2b", 0, 0, 0.25], ["O", "4f", "1/3", "2/3", 0.087]], "relaxed_in": "r²SCAN", "starting_structure": "a calculated one from the Alexandria database"}, "values": {"electron_frohlich_coupling": 1.79, "electron_polaron_binding_meV": 111, "electron_polaron_mass_m_e": 0.48, "hole_frohlich_coupling": 3.43, "hole_polaron_binding_meV": 220, "hole_polaron_mass_m_e": 2.8, "mean_longitudinal_polar_phonon_meV": 61}, "ground_state": {"method": "r²SCAN", "program": "dft", "energy_above_hull_meV_per_atom": 36, "magnetic_order": "none"}, "notes_on_the_results": {"notes": ["ε∞ is 3.95 and ε₀ is 20.3, and 1/ε∞ − 1/ε₀, as a mean over directions, is 0.198. The longitudinal polar modes that screen most lie between 22 and 85 meV. One mean stands for them only roughly.", "Electrons, at Γ: the conductivity mass is 0.34, and α uses ⟨√m⟩² = 0.34. Summed over the polar modes, α is 1.79, and with a mean phonon of 61 meV the length √(ħ/2mω) is 13.5 Å. The polaron is bound by 111 meV, and its mass is 0.48.", "Holes, at K: the conductivity mass is 1.3, and α uses ⟨√m⟩² = 1.3. Summed over the polar modes, α is 3.43, and with a mean phonon of 61 meV the length √(ħ/2mω) is 7.0 Å. The polaron is bound by 220 meV, and its mass is 2.8."]}, "run_times": {"this_property": ["r²SCAN DFPT Γ-point phonons, permittivity and Born charges with their ground state (10 atoms, 98 k-points, further k-points of its own for the field's response): 19 s on 16 vCPUs (AMD EPYC).", "r²SCAN single point with band energies, 3 runs (10 atoms, 98 k-points): from 7 s (bands at 57 k-points) to 8 s (bands at 1 k-point) on 4 vCPUs (AMD EPYC), summing to 23 s.", "Together these used 6.6 vCPU-minutes."]}}